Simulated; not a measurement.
{"formula": "MnPt5Zn6", "space_group": "Cmmm", "property": "magnetic moments under pressure", "method": {"name": "r²SCAN, from cells of slightly less and more volume with the shape and atoms relaxed, at 0 K", "program": "dft", "known_error": "In our tests of r²SCAN on three strongly magnetic metals, the net moment's fall with pressure was within 12% of the measured one in two of them, but three times too small in YFe₂, and in 29 crystals whose d ln m/d ln V was 1 or more, another meta-GGA found no magnetic order in half, and typically differed by a factor of two in the rest."}, "notes": ["The values leave out spin–orbit coupling.", "The remaining notes are on the crystal's structure and ground state.", "r²SCAN can give a metal moments that are too large, or that the real one lacks, and can choose the wrong order."], "structure": {"cell": {"a": 3.976, "b": 12.054, "c": 7.113}, "sites": [["Mn", "2a", 0, 0, 0], ["Pt", "2d", 0, 0, 0.5], ["Pt", "4i", 0, 0.342, 0], ["Pt", "4j", 0, 0.3328, 0.5], ["Zn", "4l", 0, 0.5, 0.2585], ["Zn", "8n", 0, 0.1701, 0.2511]], "relaxed_in": "r²SCAN", "starting_structure": "a calculated one from the Alexandria database"}, "values": {"log_moment_slope_with_log_volume": 0.46, "hydrostatic_bulk_modulus_GPa": 173}, "ground_state": {"method": "r²SCAN", "program": "dft", "energy_above_hull_meV_per_atom": 24, "magnetic_order": "antiferromagnetic"}, "notes_on_the_results": {"notes": ["With 2% less and more volume (steps of 0.02 in ln V), and the shape and atoms relaxed, in the same magnetic order, the pressure changes by +3.64 and −3.29 GPa, which is a bulk modulus of 173 GPa. Each 1% of volume changes a by 0.28%, b by 0.32% and c by 0.40%.", "The integral of the spin density's size, which is 0.40 μB per atom, changes by −0.94% when squeezed and by +0.89% when stretched, so d ln m/d ln V is 0.46."]}, "run_times": {"this_property": ["r²SCAN relaxation in a fixed cell, 6 runs (24 atoms, 270 k-points, spin-polarised): from 58 s (2 steps) to 1.9 min (3 steps) on 16 vCPUs (Intel Xeon), summing to 7.3 min."]}}